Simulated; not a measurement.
{"formula": "Tb7NiI12", "space_group": "R-3", "property": "refractive index and optical absorption", "method": {"name": "r²SCAN+rVV10 by independent particles, moved to HSE06's gap, without excitons, local fields, phonons or spin–orbit coupling", "program": "our DFT code", "known_error": "We have no test on magnets or with 4f electrons held in the core, and in our tests on 54 other crystals with direct gaps over 1.2 eV, it missed the refractive index measured below the gap by 3% on average."}, "notes": ["Spin–orbit coupling, which is left out, may change the gap and this spectrum.", "The onsets share the error of HSE06's gap. We have no test on such magnets, and in our tests on 44 magnetic insulators of 3d metals HSE06 missed the measured gap by 0.7 eV on average.", "The remaining notes are on the crystal's structure and ground state.", "Tb is calculated as trivalent, with its 4f electrons held in the core, so their moment and levels are left out. Its PAW file is pslibrary's, regenerated with an added f projector that was set by agreement with VASP.", "r²SCAN+rVV10 can choose the wrong magnetic order, or give one to a crystal that really has none."], "caution": "Some of these results are doubtful; see the notes after them.", "structure": {"cell": {"a": 15.399, "c": 10.468}, "sites": [["Tb", "3a", 0, 0, 0], ["Tb", "18f", 0.0435, 0.1563, 0.3552], ["Ni", "3b", 0, 0, 0.5], ["I", "18f", 0.0181, 0.5864, 0.1618], ["I", "18f", 0.0525, 0.1869, 0.8409]], "relaxed_in": "r²SCAN+rVV10", "starting_structure": "a calculated one from the Materials Project"}, "values": {"refractive_index_at_long_wavelengths": 3.26, "electronic_permittivity": 10.6, "refractive_index_at_589_nm": 2.25, "refractive_index_at_589_nm_by_polarisation": {"across c": 2.32, "along c": 2.12}, "birefringence_at_long_wavelengths": 0.638, "birefringence_at_589_nm": 0.231, "abbe_number": null, "onset_of_direct_absorption_at_1_per_μm_eV": 0.52, "onset_above_band_gap_eV": 0.23, "onset_of_direct_absorption_at_10_per_μm_eV": 0.81, "direct_absorption_at_589_nm_per_μm": 8.5, "efficiency_of_an_ideal_solar_cell_0.5_μm_thick_by_direct_absorption_percent": 4.5}, "ground_state": {"method": "r²SCAN+rVV10", "program": "our DFT code", "energy_above_hull_meV_per_atom": 0, "magnetic_order_without_4f_moments": "antiferromagnetic", "kind_of_order_is_decided_in_this_method": false}, "notes_on_the_results": {"notes": ["Every transition is moved up by 0.25 eV, which makes the least direct gap 0.50 eV, as in HSE06. The band gap in HSE06 is 0.29 eV, and without phonons nothing is absorbed between the two.", "The transition across r²SCAN+rVV10's least direct gap is forbidden or nearly so: its Kane energy 2|p|²/m is under 0.01 eV. No transition at that point up to 3.0 eV higher has a mean Kane energy of 1 eV.", "The polarisations' onsets lie close together: their spread, from where one reaches 1 per μm to where all do, is 0.05 eV.", "Up to 7 eV, the mean ε₂, smoothed by 0.1 eV, has peaks of 7.9 at 1.1 eV and 5.4 at 4.4 eV.", "Light of 589 nm lies above the direct gap, so the index there is the real part of a complex one, which we haven't tested and which can change fast with the wavelength. The mean index rises by 0.3799 from 656 to 486 nm, for an Abbe number of 3.3, which doesn't count, since the crystal absorbs at or near those wavelengths.", "Sunlight (AM1.5G) offers 69.0 mA/cm² above the band gap of 0.29 eV, of which a film 500 nm thick on a mirror, with no reflection at its front, absorbs 66.1 by direct transitions. With only the radiative loss of a perfect absorber with that gap, a film's efficiency would be 4.5%.", "In a magnet one shift for all transitions is crude, and those within an ion's own shell, which colour many such crystals, are missing. If p, d or f levels of I form a band edge, spin–orbit coupling mixes them, which can brighten a weak or forbidden transition, though not one that parity forbids. The 4f electrons of Tb are held in the core, so every transition from or to them is missing, and the real crystal can absorb light below these onsets.", "The order of its spins splits polarisations that the given structure makes alike, so the spread of the onsets is unsure, and the birefringence may owe something to that order.", "Where absorption is strong near so narrow a direct gap, a small error in that gap changes the index greatly, even at long wavelengths. So the index, the permittivity and any birefringence may be far off.", "Spin–orbit coupling, which is left out, may take much of so narrow a gap or invert it, which would make this spectrum's edge false.", "The remaining notes are on the crystal's structure and ground state.", "The magnetic order is undecided, since the lowest states are too close to rank with confidence. The spins lie 9.6 Å or more apart and hardly couple, so they would be paramagnetic at all but the lowest temperatures.", "In r²SCAN+rVV10, a gap as narrow as this crystal's is often half the real one, or less."]}, "run_times": {"this_property": ["Our DFT code, HSE06 single point with band energies, 2 runs (40 atoms, 4 k-points, spin-polarised): 2.1 h (bands at 3 k-points) and 4.0 h (bands at 8 k-points) on 32 vCPUs (AMD EPYC).", "Our DFT code, PBEsol+U single point (40 atoms, 4 k-points, spin-polarised): 43 s on 16 vCPUs (AMD EPYC).", "Our DFT code, HSE06 single point (40 atoms, 4 k-points, spin-polarised): 22 min on 32 vCPUs (AMD EPYC).", "Our DFT code, r²SCAN+rVV10 single point with independent-particle optics (40 atoms, 80 k-points, 621 bands, k·p interpolation between the k-points, spin-polarised): 14 min on 32 vCPUs (AMD EPYC).", "Our DFT code, r²SCAN+rVV10 single point with independent-particle optics (40 atoms, 80 k-points, 1 k-point for the optics, 133 empty bands, spin-polarised): 7.1 min on 32 vCPUs (AMD EPYC).", "Together these used 216 vCPU-hours."]}}